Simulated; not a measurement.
{"formula": "Ag2ZnScF7", "space_group": "Imm2", "property": "second-order optical susceptibility", "method": {"name": "r²SCAN perturbation theory to third order, for the electrons at low frequency with the ions held", "program": "The DFT code, with our own scripts for the figures over directions", "known_error": "In our tests on 17 crystals with gaps over 1.5 eV in r²SCAN, a main entry was typically 15% from the one measured with infrared light and at worst 3 times it, in NaNO₂, and small entries were far rougher."}, "notes": ["The response has local fields but no excitons, and keeps r²SCAN's own gap, which is about 2.4 eV on its k-mesh, though a mesh can miss the band edges.", "d is half of χ⁽²⁾, in Voigt's notation with x, y and z along a, b and c. Symmetry, and Kleinman's at low frequency, gives the entries that aren't listed, and all change sign in the inverted crystal.", "A powder's d is Kurtz and Perry's root mean square over orientations, which ignores phase matching. The largest d is a size, without its sign.", "Miller's ratio is the powder's d over the cube of the mean linear susceptibility.", "The remaining notes are on the crystal's structure and ground state.", "r²SCAN puts Cu's and Ag's filled d levels too high, so such a compound's gap is typically 1 to 2 eV too narrow, and can close."], "caution": "Some of these results are doubtful; see the notes after them.", "structure": {"cell": {"a": 7.445, "b": 10.61, "c": 7.785}, "sites": [["Ag", "4c", 0.2431, 0, 0], ["Ag", "4d", 0, 0.2635, 0.2146], ["Zn", "4c", 0.2477, 0, 0.4661], ["Sc", "4d", 0, 0.2485, 0.7186], ["F", "2a", 0, 0, 0.3762], ["F", "2b", 0, 0.5, 0.0489], ["F", "4d", 0, 0.1552, 0.948], ["F", "4d", 0, 0.3474, 0.4932], ["F", "8e", 0.1979, 0.133, 0.6458], ["F", "8e", 0.1999, 0.3663, 0.7857]], "relaxed_in": "r²SCAN", "starting_structure": "a calculated one from the Materials Cloud three-dimensional crystals database, as copied in the data set Massive Atomic Diversity"}, "values": {"powder_d_pm_per_V": 0.14, "largest_d_with_pump_and_harmonic_polarised_alike_pm_per_V": 0.19, "light_polarised_for_that_d": "at θ = 45° from z and φ = 90° from x", "d_pm_per_V": {"d32": 0.13, "d33": 0.13, "d31": 0.1}, "refractive_indices_for_light_polarised": {"along a": 1.623, "along b": 1.611, "along c": 1.603}, "miller_ratio_pm_per_V": 0.034}, "ground_state": {"method": "r²SCAN", "program": "dft", "energy_above_hull_meV_per_atom": 12, "magnetic_order": "none"}, "notes_on_the_results": {"notes": ["A polar vibration, at 17 cm⁻¹, is too near zero to tell whether the crystal would distort."]}, "run_times": {"this_property": ["r²SCAN DFPT Raman tensors and χ⁽²⁾ with their ground state (22 atoms, 3×3×3 k-mesh, further k-points of its own for the field's response): 2.9 min on 16 vCPUs (AMD EPYC)."]}}